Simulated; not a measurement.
{"formula": "Sc0.5Zr0.5N", "space_group": "Fm-3m", "property": "random alloy", "of": {"alloy": "Sc1-xZrxN", "x": 0.5}, "method": {"name": "r²SCAN on a special quasirandom cell of 60 atoms, at 0 K and without the entropy of mixing", "program": "The DFT code, and icet 4.0 for the arrangement", "known_error": "We have no test on such alloys, and in our tests on six alloys of two metals, the mixing energy missed the measured or fitted one by 17 meV per atom on average, and by 48 in Cu–Au."}, "notes": ["Sc and Zr differ by an odd number of valence electrons. The cell has no spin and no defect to compensate that, where a real alloy may trap or compensate its carriers.", "Neither end member was found to have moments, and the cell was calculated without spin.", "The distances are means over each shared site's 6 nearest atoms.", "The formation energy is relative to hcp Sc (ferromagnetic in r²SCAN, unlike the real metal; the moments lower it by about 40 meV per atom), ω-Zr (lower in r²SCAN than its usual form) and N₂ molecules."], "caution": "Some of these results are doubtful; see the notes after them.", "structure": {"cell": {"a": 4.54}, "sites": [[{"Sc": 0.5, "Zr": 0.5}, "4a", 0, 0, 0], ["N", "4b", 0.5, 0.5, 0.5]], "relaxed_in": "r²SCAN", "starting_structure": "one between the relaxed ScN and ZrN, both begun in the structure of ScN, which is a measured one from the Crystallography Open Database"}, "values": {"mixing_energy_meV_per_atom": -39.3, "interaction_parameter_eV_per_shared_site": -0.315, "formation_energy_eV_per_atom": -2.097, "density_g_per_cm3": 5.83, "volume_Å3_per_atom": 11.7, "volume_above_vegards_law_percent": -0.1, "mean_nearest_neighbour_distances_Å": {"Sc–N": 2.27, "Zr–N": 2.28}}, "ground_state": {"method": "r²SCAN", "program": "dft", "energy_above_hull_meV_per_atom": 8}, "notes_on_the_results": {"notes": ["The cell has no gap in r²SCAN, so HSE06 wasn't run.", "Among measured and predicted phases the hull is of ScZrN2 (P4/mmm), and lies 47 meV per atom below the end members in this structure, from which the mixing energy is taken.", "The mixing energy takes the end members on the cell's own k-points, and would be −39.5 meV per atom with them on their usual meshes. In our tests on small cells of metals, the k-points left errors of up to 4 meV per atom in the mixing energy.", "The structure is the supercell's average, in ScN's symmetry, and the atoms lie up to 0.04 Å from its sites. A learned potential took the relaxation's first steps, and DFT finished it.", "The crystal lies 8 meV per atom above another structure of this formula, one from OQMD in space group P4/mmm. That structure has a formation energy of −2.106 eV per atom and 11.7 Å³ per atom, and is listed with 4 atoms in its primitive cell. On its own mesh of k-points, that structure's gap is zero in r²SCAN."]}, "run_times": {"this_property": ["r²SCAN single point, 11 runs (2 atoms): from 1 s (7×7×7 k-mesh, spin-polarised) to 8 s (4,500 k-points) on 4 vCPUs, summing to 31 s.", "r²SCAN single point (60 atoms, 150 k-points): 6.6 min on 16 vCPUs (Intel Xeon).", "r²SCAN relaxation, 3 runs (2 atoms, 4 steps): from 2 s (9×9×9 k-mesh) to 7 s (20×20×20 k-mesh) on 4 vCPUs, summing to 14 s.", "r²SCAN relaxation (60 atoms, 4×4×4 k-mesh, 6 steps): 14 min on 16 vCPUs (AMD EPYC).", "r²SCAN single point with band energies, 3 runs (2 atoms): from 1 s (10×10×10 k-mesh, bands at 12 k-points) to 4 s (12×12×12 k-mesh, bands at 256 k-points) on 4 vCPUs (Intel Xeon), summing to 7 s.", "The learned potential PET-MAD, first guess at the structure, which DFT may not use (2 atoms): 12 s on 4 vCPUs (AMD EPYC).", "The learned potential PET-MAD, relaxations of the shaken end members, with the choice of their supercell (60 atoms): 30 s on 4 vCPUs (AMD EPYC).", "icet and the learned potential PET-MAD, search for a special quasirandom structure, and its relaxation to start DFT from (60 atoms): 30 s on 4 vCPUs (AMD EPYC).", "Together these used 5.6 vCPU-hours.", "Its runs, timed or not, include those on its pure end members."]}}